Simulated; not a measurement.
{"formula": "CoCrF5", "space_group": "Immm", "property": "magnetic ordering temperature, exchange couplings and magnons", "method": {"name": "r²SCAN+U (U = 2.3 eV on Co and 1 eV on Cr) fit to collinear orders' energies, with a classical Monte Carlo", "program": "The DFT code and UppASD 6.0.2", "known_error": "On oxides and fluorides with a U it was mostly too low, and came within a quarter of the measured ordering temperature for 7 of 9 in our first test but only 1 of 11 in a second, where it gave 0.1 to 2 times the measured one, and it was far too high for a ferromagnetic iodide."}, "notes": ["These values belong to the calculated collinear order, which may well not be the real one, and another order would have others.", "The couplings are from the energies of collinear orders, with the relaxed crystal held. 14 runs were made, in cells of up to 28 atoms. The k-meshes have 30 to 96 points.", "The model leaves out anisotropy, which can hold a collinear order against a small gain.", "The Curie–Weiss temperature is much rougher than an ordering temperature, and can have the wrong sign where couplings compete.", "A coupling's neighbours are the number of such pairs that an atom of its first site has, on average.", "With the same couplings, quantum spins S would have mean-field and Curie–Weiss temperatures (S + 1)/S times as large as these classical ones.", "With a U the couplings and magnons may still be too strong. Classical spins order too low, which can hide that in the temperature.", "The remaining notes are on the crystal's structure and ground state.", "In our tests on five chlorides and bromides, the gap in r²SCAN with a U was up to 1.5 eV too narrow. We have tested no fluoride, whose gap may be several eV too narrow.", "r²SCAN+U can choose the wrong magnetic order, or give one to a crystal that really has none."], "caution": "Some of these results are doubtful; see the notes after them.", "structure": {"cell": {"a": 3.707, "b": 6.271, "c": 7.643}, "sites": [["Co", "2a", 0, 0, 0], ["Cr", "2c", 0.5, 0.5, 0], ["F", "2d", 0.5, 0, 0.5], ["F", "4h", 0, 0.306, 0.5], ["F", "4i", 0, 0, 0.2513]], "relaxed_in": "r²SCAN+U (U = 2.3 eV on Co and 1 eV on Cr)", "starting_structure": "a calculated one from the Alexandria database"}, "values": {"neel_temperature_K": null, "mean_field_temperature_K": null, "curie_weiss_temperature_K": -66, "model_keeps_the_order": false, "magnon_bandwidth_meV": null, "mean_spins_with_what_they_induce_μB": {"Co": 3.0, "Cr": 3.0}, "chief_couplings": [{"pair": "Co–Cr", "distance_Å": 3.64, "neighbours": 4, "spins": "half opposed", "J_meV": -1.4}, {"pair": "Co–Cr", "distance_Å": 3.82, "neighbours": 2, "spins": "parallel", "J_meV": 2.1}, {"pair": "Co–Co", "distance_Å": 3.71, "neighbours": 2, "spins": "opposed", "J_meV": -1.7}, {"pair": "Cr–Cr", "distance_Å": 3.71, "neighbours": 2, "spins": "opposed", "J_meV": -14.0}, {"pair": "Cr–Cr", "distance_Å": 5.28, "neighbours": 8, "spins": "half opposed", "J_meV": 0.04}]}, "ground_state": {"method": "r²SCAN+U", "program": "dft", "energy_above_hull_meV_per_atom": 68, "magnetic_order": "antiferromagnetic"}, "notes_on_the_results": {"notes": ["They are fitted to E = −Σ J e·e over pairs of unit vectors, so a positive J favours parallel spins. There are 7 couplings, out to 5.3 Å, which take in those of longer bonds. Of the couplings, 2 are too small to tell from none, and taken as none. The model lacks a coupling between spins two steps apart along a row of neighbours, at 7.4 Å, which no order in a merely doubled cell can show. The fit misses the energies by 0.06 meV per spin, where those energies span 23 meV per spin.", "All of one atom's couplings add up to: Co +7.54, Cr +32.2 meV. In such a sum each counts as positive where it favours this order. In the model, parallel spins lie 18 meV per spin above this order, with the structure held.", "Cooled in UppASD, the model ends in a spiral or canted state, 0.12 meV per spin below this order. That gain is 1.2% of the cooled state's energy. In that state the Co–Cr pairs at 3.64 Å that are parallel in this order have a mean cosine of −0.06, and the Co–Cr pairs at 3.64 Å that are opposed in this order have a mean cosine of −0.12.", "In a classical Monte Carlo (UppASD) the cooled state orders at 27 K, against 111 K in mean field. Since that state isn't the collinear order that was calculated, neither of its temperatures is given as a value.", "The remaining notes are on the crystal's structure and ground state.", "Another structure of this formula, one built by analogy in space group C2/c, lies 7 meV per atom below the crystal."]}, "run_times": {"this_property": ["r²SCAN+U single point, 12 runs (spin-polarised): from 8 s (7 atoms, 96 k-points) to 18 s (14 atoms, 63 k-points) on 4 vCPUs (AMD EPYC), summing to 2.6 min.", "r²SCAN+U single point, 2 runs (28 atoms, 30 k-points, spin-polarised): 10 to 13 s each on 16 vCPUs (AMD EPYC).", "UppASD, classical Heisenberg Monte Carlo temperature scan with the model's ground state (4 spins and 24 couplings per cell, supercells of some thousands of spins): 2.4 min on 16 vCPUs (AMD EPYC).", "Together these used 55 vCPU-minutes."]}}